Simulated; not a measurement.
{"formula": "Sn2Ta2O7", "space_group": "Fd-3m", "property": "relaxed structure and ground state", "method": {"name": "LAK", "program": "VASP 6.6.1", "in_general": "The crystal is relaxed with density functional theory in VASP, a plane-wave PAW code, using LAK, a meta-GGA functional, with spin. DFT starts from a learned potential's guess (PET-MAD or PET-OMat) where that lies near the starting structure, and from the starting structure too where the guess goes far. A few collinear magnetic orders are tried wherever a moment survives, and the relaxation keeps the starting symmetry unless such an order lowers it. All this is at 0 K, for perfectly ordered crystals, without zero-point energy, spin–orbit coupling, a Hubbard U or long-range dispersion forces. VASP gives the energies, forces and stresses, and our own optimiser moves the atoms and the cell, with the stress corrected for the finite cutoff."}, "structure": {"origin_choice": 2, "cell": {"a": 10.726}, "sites": [["Sn", "16c", 0, 0, 0], ["Ta", "16d", 0.5, 0.5, 0.5], ["O", "8a", 0.125, 0.125, 0.125], ["O", "48f", 0.439, 0.125, 0.125]], "relaxed_in": "LAK", "starting_structure": "a calculated one from the Materials Project", "before_relaxation": {"space_group": "Fd-3m", "origin_choice": 2, "cell": {"a": 10.729}, "sites": [["Sn", "16c", 0, 0, 0], ["Ta", "16d", 0.5, 0.5, 0.5], ["O", "8a", 0.125, 0.125, 0.125], ["O", "48f", 0.438, 0.125, 0.125]]}}, "values": {"volume_Å3_per_atom": 14.02, "density_g_per_cm3": 7.66, "formation_energy_eV_per_atom": -2.44, "band_gap_eV": 1.76, "least_direct_gap_eV": 1.91, "magnetic_order": "none"}, "notes_on_the_results": {"notes": ["Relaxed Sn₂Ta₂O₇: space group Fd-3m, 22 atoms in the primitive cell, 14.02 Å³ per atom, 7.66 g/cm³", "Neighbours: Sn has 8 O (2 at 2.32 and 6 at 2.78 Å, the nearest two 180° apart). Ta has 6 O at 2.01 Å [TaO₆ octahedron]. O1 has 4 Sn at 2.32 Å. O2 has 2 Ta at 2.01 Å (142° apart) and 2 Sn at 2.78 Å. The shortest Sn–Sn distance is 3.79 Å, Sn–Ta 3.79 Å and Ta–Ta 3.79 Å.", "Formation energy: −2.440 eV per atom, from grey Sn (space group Fd-3m), bcc Ta (space group Im-3m) and O₂ molecules.", "Magnetism: no moments survive from a start with parallel spins.", "Band gap (LAK): 1.76 eV, indirect, from L to Γ. The least direct gap is 1.91 eV, at L."]}, "run_times": {"this_calculation": ["VASP, LAK single point, 2 runs (22 atoms): 6.9 min (4×4×4 k-mesh) and 7.7 min (16 k-points, spin-polarised, light settings) on 4 vCPUs.", "The learned potential PET-OMat, finite-difference Hessian to precondition DFT's relaxation (22 atoms): 12 s on 4 vCPUs (Intel Xeon).", "VASP, LAK relaxation (22 atoms, 16 k-points, 3 steps): 15 min on 4 vCPUs (Intel Xeon).", "VASP, LAK single point with band energies (22 atoms, 3×3×3 k-mesh, bands at 28 k-points): 17 min on 4 vCPUs (Intel Xeon).", "Together these used 3.1 vCPU-hours."]}}